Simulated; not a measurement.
{"formula": "KTaTeO6", "space_group": "P-31c", "property": "Bader charges", "method": {"name": "r²SCAN, with Bader's analysis of the density", "program": "our DFT code", "known_error": "In our tests on over 100 crystals, our DFT code's and VASP's mean charges of an element differed by 0.01 e in the median, and by about 0.3 e at most, in perchlorates, where our DFT code's match a calculation with all the electrons."}, "notes": ["A Bader charge is not an oxidation state: in a salt it's usually smaller, and in an alloy it also counts how the atoms share the space.", "Our own script averages the atoms' charges, and gives any maximum of the density on a bond between two like atoms of a non-metal or metalloid to those atoms.", "The values leave out spin–orbit coupling.", "The remaining notes are on the crystal's structure and ground state.", "In a wide-gap oxide of Ti, V, Nb, Ta, Mo or W, the gap in r²SCAN is typically 0 to 15% below the measured edge of absorption, by our tests."], "values": {"mean_charges_e": {"K": 0.9, "Ta": 3.01, "Te": 3.43, "O": -1.22}, "mean_basin_volumes_Å3": {"K": 20.9, "Ta": 9.3, "Te": 8.7, "O": 16.8}}, "structure": {"cell": {"a": 5.299, "c": 11.757}, "sites": [["K", "2b", 0, 0, 0], ["Ta", "2c", "1/3", "2/3", 0.25], ["Te", "2d", "2/3", "1/3", 0.25], ["O", "12i", 0.0088, 0.395, 0.6573]], "relaxed_in": "r²SCAN", "starting_structure": "a calculated one from the Alexandria database"}, "ground_state": {"method": "r²SCAN", "program": "our DFT code", "energy_above_hull_meV_per_atom": 62, "magnetic_order": "none"}, "notes_on_the_results": {"notes": ["The basins leave out 2% of the cell, where the density is under 0.001 electrons per bohr³.", "The remaining notes are on the crystal's structure and ground state.", "The crystal lies 62 meV per atom above another structure of this formula, one built by analogy with a form of KTaWO₆, in space group Ima2."]}, "run_times": {"this_property": ["Our DFT code, r²SCAN single point with Bader charges (18 atoms, 196 k-points): 40 s on 4 vCPUs (Intel Xeon)."]}}